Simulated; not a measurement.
{"material": "amorphous Ho₀.₆Ta₀.₄O₁.₉ on GaN", "family": "amorphous insulators on GaN and silicon carbide", "design": {"channel": "GaN", "host": "Ho", "guest": "Ta", "share": 0.4, "nitrogen": 0}, "what": "one cell of amorphous Ho₀.₆Ta₀.₄O₁.₉", "formula": "Ho20Ta14O65", "method": "Quenched from the melt with the learned potential PET-MAD, which also gave the vibrations, and relaxed with its cell in r²SCAN (our DFT code). The gap with vibrations is from one snapshot, so its difference from the gap at rest is noisy. A gap is at Γ. It passes over one filled level for every 20 anions, and up to as many empty ones that are spread over fewer than ten atoms. The optical permittivity is from r²SCAN in VASP.", "check_against_measurements": {"summary": "Barriers for holes were compared with 18 photoemission values from three groups, mostly of simple oxides on GaN. A change of insulator within one group's values was 0.63 eV off, against 1.03 eV for predicting no change, but among the metal oxides alone it was hardly better than predicting no change. Barriers for electrons failed the same check (1.6 eV off, no better than no change), and oxynitrides, the interface's own dipole and the other properties are unchecked.", "properties": {"barrier for holes": {"bar": "missed, with an error in a change of 0.63 eV, where 0.5 was allowed and predicting no change gives 1.03", "least_change_taken_as_resolved": "0.65 eV"}}, "failed": {"barrier for electrons": "an error in a change of 1.63 eV, against a bar of 0.50 and 1.60 for predicting no change"}}, "known_limit": "Against 12 measured cases on GaN and SiC, ten of this method's conduction edges were within about 0.8 eV, as often high as low. MgO's was about 3 eV too low, and that of an oxide of Al and Ti 1.5 eV too high. So a change in the barrier for electrons between insulators was no better than predicting none. Where our DFT code holds a lanthanide's 4f shell in the core, it uses pslibrary's PAW files with an added f projector. That projector was set by agreement with VASP, so a repeat in VASP isn't wholly independent.", "caveats": ["The learned potential treated Ho as Y. DFT has Ho with its 4f shell in the core, so the edges leave out any 4f levels.", "By our own rule, a cell is partly crystallised if its cations' strongest Bragg peak is over half a perfect crystal's. Glassy ones have 0.15 to 0.4 of it, and some lie between.", "The hybrid's gaps of these glasses can miss those of real films by about 2 eV either way. Silica's is 9.9 eV against a measured 8.9 (Afanas'ev and Stesmans, 2000), and MgO's barriers on GaN are 2.3 eV for holes and 0.1 for electrons, against a measured 1.2 and 2.8 (Supardan and colleagues, 2019)."], "quench_ps": 14.4, "partly_crystallised": false, "density_g_cm3": 8.334, "optical_permittivity_zz": 3.963, "gap_ev": {"r2scan": 4.585, "hse06": 5.486, "dielectric_dependent_pbe0": 6.274, "dielectric_dependent_pbe0_with_vibrations": 6.108}, "cations": {"Ho": {"anions_around": 7.05, "median_bond_angstrom": 2.306}, "Ta": {"anions_around": 5.643, "median_bond_angstrom": 1.943}}, "largest_force_left_ev_angstrom": 0.034, "structure_from_learned_potential": {"lattice_angstrom": [[11.249, 0.0, 0.0], [0.0, 11.249, 0.0], [0.0, 0.0, 11.249]], "sites_fractional": [["Ho", 0.2917, 0.2216, 0.5128], ["Ho", 0.8066, 0.8403, 0.6838], ["Ho", 0.0994, 0.2099, 0.0165], ["Ta", 0.0333, 0.6331, 0.7542], ["Ta", 0.6135, 0.7031, 0.4823], ["O", 0.111, 0.5336, 0.6422], ["O", 0.1731, 0.5574, 0.869], ["Ho", 0.847, 0.2574, 0.2152], ["O", 0.7503, 0.4177, 0.1487], ["O", 0.385, 0.1375, 0.1291], ["O", 0.1606, 0.5839, 0.1382], ["O", 0.7199, 0.303, 0.3747], ["O", 0.1336, 0.7715, 0.7191], ["Ho", 0.8659, 0.4446, 0.9814], ["O", 0.3834, 0.0379, 0.5801], ["O", 0.7312, 0.8274, 0.1264], ["O", 0.2832, 0.1319, 0.3229], ["O", 0.7632, 0.8118, 0.4875], ["Ta", 0.2503, 0.6234, 0.9985], ["O", 0.8714, 0.1553, 0.5175], ["O", 0.1962, 0.0395, 0.9721], ["O", 0.6091, 0.7892, 0.3129], ["Ho", 0.1655, 0.7449, 0.2766], ["O", 0.9492, 0.9158, 0.0264], ["Ta", 0.3636, 0.2672, 0.234], ["O", 0.8743, 0.6276, 0.0761], ["Ta", 0.8526, 0.7844, 0.0089], ["Ho", 0.0437, 0.4174, 0.5043], ["O", 0.2988, 0.4439, 0.5478], ["O", 0.6248, 0.9397, 0.6915], ["O", 0.1389, 0.0763, 0.4866], ["O", 0.9677, 0.9024, 0.57], ["O", 0.95, 0.7126, 0.3304], ["O", 0.392, 0.5462, 0.9866], ["O", 0.7682, 0.2253, 0.7548], ["Ta", 0.9118, 0.8515, 0.4151], ["Ta", 0.5264, 0.7433, 0.1636], ["O", 0.162, 0.3248, 0.3653], ["O", 0.7542, 0.7906, 0.8731], ["O", 0.4377, 0.2831, 0.3893], ["Ho", 0.302, 0.1173, 0.8181], ["O", 0.9842, 0.7319, 0.8933], ["O", 0.9383, 0.4984, 0.8136], ["O", 0.0842, 0.8915, 0.382], ["Ho", 0.7669, 0.5176, 0.6994], ["Ho", 0.5639, 0.277, 0.7399], ["Ta", 0.6756, 0.9582, 0.2506], ["O", 0.8517, 0.2318, 0.012], ["Ho", 0.0865, 0.9046, 0.8761], ["O", 0.7031, 0.5752, 0.4038], ["O", 0.6564, 0.6752, 0.64], ["Ho", 0.5663, 0.4346, 0.338], ["O", 0.6969, 0.0481, 0.936], ["O", 0.6395, 0.3916, 0.6099], ["O", 0.845, 0.9567, 0.3077], ["O", 0.5148, 0.764, 0.9992], ["O", 0.2404, 0.7879, 0.9728], ["Ta", 0.1365, 0.0527, 0.3138], ["Ta", 0.7513, 0.2679, 0.5336], ["O", 0.6973, 0.4748, 0.8796], ["O", 0.1433, 0.5552, 0.3647], ["O", 0.5324, 0.9428, 0.1526], ["O", 0.9563, 0.4269, 0.3135], ["O", 0.6158, 0.1566, 0.5829], ["O", 0.2636, 0.7258, 0.4498], ["Ho", 0.1859, 0.8834, 0.5704], ["Ta", 0.3125, 0.5576, 0.4324], ["Ho", 0.0134, 0.1136, 0.6471], ["O", 0.1994, 0.9361, 0.208], ["O", 0.1254, 0.2799, 0.6225], ["O", 0.5117, 0.3262, 0.1705], ["O", 0.3515, 0.4733, 0.2921], ["O", 0.0307, 0.1431, 0.2236], ["O", 0.2209, 0.2768, 0.888], ["O", 0.2302, 0.3273, 0.1431], ["O", 0.5323, 0.2881, 0.9272], ["O", 0.6059, 0.0118, 0.3944], ["O", 0.7048, 0.1111, 0.1887], ["Ho", 0.5614, 0.1475, 0.0499], ["Ho", 0.2281, 0.3991, 0.7433], ["Ho", 0.5656, 0.4563, 0.0207], ["Ta", 0.8342, 0.131, 0.8717], ["O", 0.4452, 0.0238, 0.9151], ["O", 0.3743, 0.2623, 0.6961], ["O", 0.5761, 0.5849, 0.1812], ["O", 0.506, 0.8326, 0.5189], ["O", 0.8649, 0.3917, 0.5737], ["O", 0.0142, 0.3778, 0.1063], ["Ho", 0.588, 0.8978, 0.8806], ["Ho", 0.3374, 0.9432, 0.0717], ["O", 0.4809, 0.5925, 0.4515], ["Ho", 0.8266, 0.5695, 0.257], ["O", 0.3619, 0.7465, 0.1907], ["Ta", 0.1196, 0.4284, 0.2363], ["Ta", 0.5416, 0.9968, 0.5533], ["O", 0.0017, 0.1707, 0.8486], ["O", 0.8922, 0.9916, 0.7802], ["O", 0.9009, 0.6692, 0.6581], ["O", 0.1688, 0.0088, 0.722]]}, "structure_after_r2scan": {"lattice_angstrom": [[11.212, -0.141, -0.528], [-0.141, 11.269, 0.131], [-0.528, 0.131, 10.865]], "sites_fractional": [["Ho", 0.2794, 0.2272, 0.5142], ["Ho", 0.8117, 0.8418, 0.7123], ["Ho", 0.0995, 0.2141, 0.0145], ["Ta", 0.0369, 0.6417, 0.7405], ["Ta", 0.6107, 0.7205, 0.4856], ["O", 0.1015, 0.5337, 0.6394], ["O", 0.1644, 0.5771, 0.873], ["Ho", 0.8518, 0.2624, 0.213], ["O", 0.7495, 0.4069, 0.1112], ["O", 0.4207, 0.1075, 0.1603], ["O", 0.1685, 0.5905, 0.1361], ["O", 0.7121, 0.3206, 0.3574], ["O", 0.1421, 0.7788, 0.7189], ["Ho", 0.8631, 0.4257, 0.955], ["O", 0.3749, 0.0338, 0.5867], ["O", 0.7519, 0.7373, 0.1395], ["O", 0.271, 0.13, 0.3235], ["O", 0.7486, 0.8446, 0.5056], ["Ta", 0.269, 0.6341, 0.0112], ["O", 0.8643, 0.1612, 0.5038], ["O", 0.1954, 0.0437, 0.9887], ["O", 0.6081, 0.7944, 0.311], ["Ho", 0.1105, 0.7434, 0.2715], ["O", 0.9994, 0.8316, 0.1003], ["Ta", 0.3774, 0.2477, 0.235], ["O", 0.8991, 0.5902, 0.0588], ["Ta", 0.8721, 0.75, 0.0204], ["Ho", 0.0329, 0.418, 0.4942], ["O", 0.3053, 0.4683, 0.5697], ["O", 0.6258, 0.9455, 0.6997], ["O", 0.1333, 0.0792, 0.4871], ["O", 0.9728, 0.918, 0.5915], ["O", 0.9356, 0.6954, 0.3493], ["O", 0.3851, 0.5308, 0.9753], ["O", 0.762, 0.2391, 0.7391], ["Ta", 0.9079, 0.8254, 0.4536], ["Ta", 0.5618, 0.7258, 0.1404], ["O", 0.15, 0.3251, 0.3729], ["O", 0.7583, 0.8226, 0.902], ["O", 0.4317, 0.2846, 0.3994], ["Ho", 0.3114, 0.1335, 0.8348], ["O", 0.9612, 0.7547, 0.8599], ["O", 0.9174, 0.5282, 0.7965], ["O", 0.0641, 0.887, 0.3923], ["Ho", 0.7584, 0.5261, 0.6605], ["Ho", 0.5672, 0.3005, 0.7336], ["Ta", 0.6779, 0.9617, 0.2748], ["O", 0.8582, 0.2229, 0.0112], ["Ho", 0.0991, 0.9048, 0.8725], ["O", 0.7056, 0.5905, 0.4282], ["O", 0.6623, 0.6933, 0.6551], ["Ho", 0.5491, 0.4458, 0.3641], ["O", 0.6913, 0.0623, 0.9218], ["O", 0.6246, 0.3985, 0.57], ["O", 0.8392, 0.9269, 0.3169], ["O", 0.5495, 0.7197, 0.9702], ["O", 0.2463, 0.7972, 0.9624], ["Ta", 0.1276, 0.0401, 0.3121], ["Ta", 0.7437, 0.2683, 0.5214], ["O", 0.677, 0.4519, 0.8392], ["O", 0.1321, 0.5564, 0.3657], ["O", 0.5804, 0.9176, 0.1179], ["O", 0.9498, 0.4268, 0.2969], ["O", 0.6054, 0.1645, 0.5776], ["O", 0.2509, 0.7382, 0.4537], ["Ho", 0.197, 0.8987, 0.5751], ["Ta", 0.3029, 0.5777, 0.4424], ["Ho", 0.0162, 0.1209, 0.6461], ["O", 0.2079, 0.9194, 0.231], ["O", 0.127, 0.2868, 0.623], ["O", 0.5051, 0.3345, 0.1729], ["O", 0.3288, 0.4862, 0.302], ["O", 0.0231, 0.1305, 0.2093], ["O", 0.2278, 0.2836, 0.8985], ["O", 0.2368, 0.3158, 0.1539], ["O", 0.5195, 0.2788, 0.9232], ["O", 0.5883, 0.0235, 0.3915], ["O", 0.7135, 0.1111, 0.2005], ["Ho", 0.5707, 0.1394, 0.0473], ["Ho", 0.2337, 0.4108, 0.7528], ["Ho", 0.5657, 0.4481, 0.0105], ["Ta", 0.8308, 0.1384, 0.8613], ["O", 0.4408, 0.0149, 0.9309], ["O", 0.3722, 0.2693, 0.6997], ["O", 0.5919, 0.5656, 0.1923], ["O", 0.4963, 0.8417, 0.5118], ["O", 0.8594, 0.3928, 0.5668], ["O", 0.0244, 0.3767, 0.094], ["Ho", 0.5829, 0.8965, 0.888], ["Ho", 0.3381, 0.9355, 0.0914], ["O", 0.4764, 0.6084, 0.4539], ["Ho", 0.8045, 0.5621, 0.2466], ["O", 0.391, 0.7327, 0.1456], ["Ta", 0.1313, 0.4298, 0.234], ["Ta", 0.5329, 0.003, 0.5578], ["O", 0.9924, 0.2064, 0.8347], ["O", 0.9063, 0.0014, 0.8009], ["O", 0.9111, 0.6947, 0.6092], ["O", 0.1747, 0.0215, 0.733]]}, "run_times": ["r²SCAN and HSE06 on the channel's crystal in our DFT code (4 atoms): 11 s on 16 vCPUs (Intel Xeon).", "melt, quench and vibrations of the glass with PET-MAD, 6 runs (99 atoms): 1,888 to 2,299 s each on 4 vCPUs (AMD EPYC).", "r²SCAN relaxation of the glass in our DFT code, 6 runs (99 atoms): 182 to 586 s each on 16 vCPUs (Intel Xeon).", "levels of the glass in our DFT code, once with HSE06 and twice with dielectric-dependent PBE0, 6 runs (99 atoms): 315 to 493 s each on 16 vCPUs (Intel Xeon).", "melt and quench of the insulator on the channel with PET-MAD, 10 runs (281 atoms): 806 to 1,570 s each on 16 vCPUs (AMD EPYC, Intel Xeon).", "r²SCAN relaxation of the stack in our DFT code, 10 runs (371 atoms): 533 to 1,137 s each on 16 vCPUs (Intel Xeon)."]}